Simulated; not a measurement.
{"formula": "HfTiCo2Bi2", "space_group": "Pm", "property": "relaxed structure and formation energy", "method": {"name": "r²SCAN", "program": "dft", "known_error": "On compounds other than oxides and halides in our tests, it missed measured formation enthalpies by 0.06 eV per atom and volumes by 1.6% on average. Its competing phases and elements may have used any of our builds. Put on one zero, their energies agreed within 0.13 meV per atom in nine of ten, but about one magnetic run in fifty ended in another state."}, "notes": ["A learned potential took the relaxation's first steps, and DFT finished it. No distortion of lower symmetry was looked for, except any that an order of spins or orbitals brings, so the crystal may be unstable against one.", "The values with spin–orbit coupling rest on a further run, with no atom moved. All the others leave it out. In our tests on four compounds of Pb, formation energies lay 0.12 eV per atom below measured enthalpies on average without the coupling, and 0.03 below with it.", "The hull is built from a list of measured and predicted phases of these elements, in the same method. Most of those were relaxed by a learned potential and then loosely by DFT, which in a few left the potential's cell as it was.", "In our tests the cohesive energies of 22 transition metals missed by 0.4 eV per atom on average, and a compound carries its elements' errors in proportion.", "Without spin–orbit coupling, which lowers free atoms of Tl, Pb, Bi and Po, the cohesive energy is too high.", "A label such as Hf1 counts that element's sites, in the structure's order.", "Our list of phases has no other structure of this formula, so none was compared.", "r²SCAN puts the magnetic metals Cr, Fe and Co too low in energy beside many of their compounds, so one that has been made can seem unstable, most of all where that element is among its competing phases. In our tests, the formation energies of CoSb, Co₂P, Zr₂Co, HfCo₂, FeGe, FeSi and Cr₃Si lay about 0.1 to 0.2 eV per atom above measured ones, but those of Pt's alloys with Cr or Fe (CrPt₃, FePt, FePt₃ and Fe₃Pt) lay about as far below."], "caution": "Some of these results are doubtful; see the notes after them.", "values": {"formation_energy_eV_per_atom": -0.289, "energy_above_hull_meV_per_atom": 8, "cohesive_energy_eV_per_atom": 4.47, "band_gap_eV": 1.05, "gap_is_direct": true, "least_direct_gap_eV": 1.05, "density_g_per_cm3": 11.3, "volume_Å3_per_atom": 18.67, "magnetic_order": "none", "formation_energy_with_spin_orbit_eV_per_atom": -0.243, "band_gap_with_spin_orbit_eV": 1.02, "least_direct_gap_with_spin_orbit_eV": 1.04, "dimensions_of_bonding": 3, "is_polar": true, "nearest_neighbours_Å": {"Co–Bi": 2.57, "Ti–Co": 2.58, "Hf–Co": 2.62}, "neighbours": {"Hf1, Hf2, Hf3 and Hf4": "4 Co at 2.62 to 2.67 Å and 6 Bi at 3.03 to 3.08 Å", "Ti1, Ti2, Ti3 and Ti4": "4 Co at 2.58 to 2.63 Å and 6 Bi at 2.99 to 3.06 Å", "Co1": "4 Hf (1 at 2.62, 2 at 2.63 and 1 at 2.64 Å) and 4 Bi (2 at 2.66, 1 at 2.67 and 1 at 2.69 Å)", "Co2, Co4 and Co8": "4 Bi at 2.57 to 2.64 Å, 3 Ti at 2.60 to 2.63 Å and 1 Hf at 2.66 to 2.67 Å", "Co3, Co5 and Co7": "4 Bi at 2.59 to 2.65 Å, 2 Ti at 2.58 to 2.63 Å and 2 Hf at 2.64 to 2.66 Å", "Co6": "1 Ti at 2.58 Å, 4 Bi (2 at 2.63, 1 at 2.65 and 1 at 2.71 Å) and 3 Hf (2 at 2.63 and 1 at 2.66 Å)", "Bi1 and Bi6": "4 Co at 2.57 to 2.65 Å, 2 Hf at 3.03 to 3.06 Å and 4 Ti at 3.00 to 3.04 Å", "Bi2 and Bi7": "4 Co at 2.59 to 2.67 Å, 2 Ti at 3.01 to 3.06 Å and 4 Hf at 3.04 to 3.06 Å", "Bi3": "4 Co (2 at 2.58 and 2 at 2.62 Å), 5 Ti (1 at 2.99 and 4 at 3.03 Å) and 1 Hf at 3.05 Å", "Bi4 and Bi8": "4 Co at 2.60 to 2.71 Å, 3 Ti at 3.01 Å and 3 Hf at 3.06 to 3.08 Å", "Bi5": "4 Co (2 at 2.64 and 2 at 2.66 Å), 1 Ti at 3.00 Å and 5 Hf (4 at 3.04 and 1 at 3.08 Å)"}, "lowest_mixture_of_other_formulas": [{"formula": "HfCoBi", "space_group": "F-43m", "share_of_atoms": 0.5, "formation_energy_eV_per_atom": -0.322, "structure_is_by_analogy": true}, {"formula": "TiCo", "space_group": "Pm-3m", "share_of_atoms": 0.333, "formation_energy_eV_per_atom": -0.408, "structure_is_from": "the Materials Project"}, {"formula": "Bi", "share_of_atoms": 0.167}], "energy_above_that_mixture_meV_per_atom": 8}, "structure": {"cell": {"a": 8.587, "b": 4.296, "c": 12.88, "beta": 109.47}, "sites": [["Hf", "1a", 0, 0, 0], ["Hf", "1a", 0.2508, 0, 0.5005], ["Hf", "1a", 0.5007, 0, 0.0015], ["Hf", "1b", 0.1253, 0.5, 0.7504], ["Ti", "1a", 0.7486, 0, 0.4984], ["Ti", "1b", 0.3765, 0.5, 0.2514], ["Ti", "1b", 0.6236, 0.5, 0.7481], ["Ti", "1b", 0.8743, 0.5, 0.2499], ["Co", "1a", 0.187, 0, 0.8755], ["Co", "1a", 0.4401, 0, 0.3738], ["Co", "1a", 0.6873, 0, 0.8726], ["Co", "1a", 0.9341, 0, 0.3742], ["Co", "1b", 0.0631, 0.5, 0.1291], ["Co", "1b", 0.317, 0.5, 0.6257], ["Co", "1b", 0.566, 0.5, 0.1292], ["Co", "1b", 0.8082, 0.5, 0.6224], ["Bi", "1a", 0.1255, 0, 0.2514], ["Bi", "1a", 0.3794, 0, 0.7504], ["Bi", "1a", 0.6266, 0, 0.2524], ["Bi", "1a", 0.8686, 0, 0.7461], ["Bi", "1b", 0.252, 0.5, 0.0043], ["Bi", "1b", 0.5033, 0.5, 0.4983], ["Bi", "1b", 0.7501, 0.5, -0.0002], ["Bi", "1b", 0.9945, 0.5, 0.4977]], "relaxed_in": "r²SCAN", "before_relaxation": {"source": "a calculated one from the Open Quantum Materials Database", "space_group": "Pm", "cell": {"a": 8.635, "b": 4.32, "c": 12.953, "beta": 109.47}, "sites": [["Hf", "1a", 0, 0, 0], ["Hf", "1a", 0.2504, 0, 0.5003], ["Hf", "1a", 0.5007, 0, 0.0015], ["Hf", "1b", 0.1252, 0.5, 0.7502], ["Ti", "1a", 0.7487, 0, 0.4988], ["Ti", "1b", 0.3763, 0.5, 0.2515], ["Ti", "1b", 0.6239, 0.5, 0.7487], ["Ti", "1b", 0.8744, 0.5, 0.2498], ["Co", "1a", 0.1869, 0, 0.8753], ["Co", "1a", 0.4396, 0, 0.3741], ["Co", "1a", 0.6874, 0, 0.8732], ["Co", "1a", 0.9345, 0, 0.3742], ["Co", "1b", 0.0631, 0.5, 0.1287], ["Co", "1b", 0.3161, 0.5, 0.6253], ["Co", "1b", 0.5657, 0.5, 0.1291], ["Co", "1b", 0.8087, 0.5, 0.6228], ["Bi", "1a", 0.1255, 0, 0.2513], ["Bi", "1a", 0.3797, 0, 0.7503], ["Bi", "1a", 0.6265, 0, 0.2528], ["Bi", "1a", 0.8684, 0, 0.7463], ["Bi", "1b", 0.252, 0.5, 0.0042], ["Bi", "1b", 0.5036, 0.5, 0.4986], ["Bi", "1b", 0.7501, 0.5, 0.0001], ["Bi", "1b", 0.9939, 0.5, 0.4974]]}}, "notes_on_the_results": {"notes": ["The formation energy is relative to hcp Hf, ω-Ti (lower in r²SCAN than its usual form), ferromagnetic fcc Co (lower in r²SCAN than its usual form) and rhombohedral Bi.", "No moments survive from a start with parallel spins.", "The band gap is direct, at Γ. The conduction bands are as low at the zone-boundary point k = (0, 0.5, 0.5), to within 0.01 eV. Here k is in the reciprocal axes of the conventional cell.", "Spin–orbit coupling narrows the gap in r²SCAN little, if at all. In our tests on such compounds of Pb, Bi or Po, that gap was typically 20 to 30% narrower than HSE06's, which may itself be too wide."]}, "run_times": {"relaxation_and_ground_state": ["The learned potential PET-OMat, first guess at the structure, which DFT may not use (24 atoms): 11 s on 4 vCPUs (Intel Xeon).", "r²SCAN single point, 2 runs (24 atoms): 27 s (100 k-points) and 36 s (24 k-points, spin-polarised) on 16 vCPUs (AMD EPYC).", "r²SCAN single point (24 atoms, 18 k-points): 37 s on 4 vCPUs (AMD EPYC).", "r²SCAN relaxation (24 atoms, 24 k-points, 4 steps): 23 s on 16 vCPUs (AMD EPYC).", "r²SCAN single point with band energies, 2 runs (24 atoms, 24 k-points): 32 s (bands at 21 k-points) and 50 s (bands at 72 k-points) on 16 vCPUs.", "r²SCAN+SOC single point with band energies (24 atoms, 18 k-points, bands at 10 k-points): 64 s on 16 vCPUs (AMD EPYC).", "Together these used 65 vCPU-minutes."]}}